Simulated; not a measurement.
{"property": "energy of a planar fault in a random alloy", "host": "Cu", "host_structure": "fcc", "alloy": "Cu(1−x)Mg(x) at x = 0.083", "fault": "intrinsic stacking fault on (1 1 1)", "series": ["The intrinsic stacking fault on (1 1 1) in fcc Cu(1−x)Mg(x)", "The intrinsic stacking fault on (1 1 1) in fcc Cu with a guest on a twelfth of the sites of Cu"], "definition": "The energy is the excess over the same cell before it slips, for each unit of area. It's the mean over six planes, each slipped in turn, with no atoms changing places, and so with no segregation. The alloy is taken as random, in the host's structure, and needn't be stable so.", "method": "r²SCAN, with plane waves and PAW, in a leaning periodic cell of 72 atoms with no vacuum, and one fault in its 13 Å. The cell is a special quasirandom one of our own making, with as many guests in each plane, annealed so that their pairs, and the changes in those on slipping, are near a random alloy's. Its volume and atoms were relaxed. After each slip the atoms and the cell's height relaxed again. The plane waves faded out smoothly about a cutoff of 450 eV, with Gaussian smearing of 0.2 eV, and energies are taken to zero width. It was relaxed on 3×3×2 k-points, and its energy is on 6×6×4. The DFT code's search for lower electronic states ran on each final structure, on the coarser mesh, and included magnetic ones. PBEsol and RPBE repeated every slip as single points on r²SCAN's structures, at 360 and 360 eV. The structures were scaled by 0.997 for PBEsol and 1.027 for RPBE, which brings the pure host to that functional's own volume. There is no spin–orbit coupling, and no vibration or temperature. r²SCAN took 3 such cells, from different seeds, and the energy is their mean. The other methods took the first alone, and add r²SCAN's change from that to the mean. The details below are the first's.", "known_errors": "The changes from the pure host missed their check against six measured alloys, of Cu, Ag, Ni and Ge. All fell, as measured, but five fell too far, and the median error was 91% (19 mJ/m²). In Cu that can take the energy below zero, where the measured ones stay positive. The one semiconductor was GeSi, whose measured change is within its own error. Real alloys needn't be random. Denser k-meshes moved three metallic alloys' energies by about 2 mJ/m² or less, which is up to a third of a small one. Six pure metals in this short cell were within 3 mJ/m² of their own records, which is 16% for Ag. Dilute cells from different seeds can be alike, and then understate the error. ", "fault_energy_mJ_per_m2": {"r2SCAN": 29.2, "PBEsol": 26.2, "RPBE": 23.0}, "agreement": "The methods agree on the sign. They span 6.2, or 24% of their mean size.", "by_cell_r2SCAN_mJ_per_m2": [32.7, 28.3, 26.5], "by_slip_mJ_per_m2": {"r2SCAN": [24.6, 28.6, -7.0, 80.0, 32.7, 37.4], "PBEsol": [23.0, 26.0, -11.4, 78.4, 29.5, 33.2], "RPBE": [20.7, 23.3, -11.1, 71.1, 26.3, 29.0]}, "standard_deviation_of_single_slips_r2SCAN_mJ_per_m2": 28.0, "at_the_fault_r2SCAN": {"on_the_coarser_mesh_mJ_per_m2": 0.6, "expansion_along_the_normal_ang": 0.0, "bonds_across_a_plane": {"Cu–Cu": {"count": 30.3, "mean_ang": 2.559}, "Cu–Mg": {"count": 5.3, "mean_ang": 2.608}, "Mg–Mg": {"count": 0.3, "mean_ang": 2.736}}}, "before_the_slip_r2SCAN": {"a_ang": 3.625, "a_over_the_host's": 1.0138, "bonds_in_the_cell": {"Cu–Cu": {"count": 362.0, "mean_ang": 2.554}, "Cu–Mg": {"count": 68.0, "mean_ang": 2.613}, "Mg–Mg": {"count": 2.0, "mean_ang": 2.77}}, "mean_bader_charges_e": {"Cu": -0.14, "Mg": 1.58}, "cell_ang": [[7.69, -4.44, 0.0], [0.0, 8.879, 0.0], [0.0, 0.0, 12.557]], "atoms_ang": ["Cu 1.271 0.744 1.085", "Cu 2.556 2.951 1.060", "Cu 3.813 0.777 1.088", "Cu 5.109 3.031 1.055", "Mg 6.407 0.767 1.034", "Cu 0.052 7.428 1.055", "Cu 1.313 5.148 1.043", "Cu 2.568 -1.525 1.096", "Cu 3.805 5.151 0.977", "Cu 5.057 -1.464 0.989", "Cu 6.426 -3.711 1.003", "Cu -0.014 2.919 1.075", "Cu 2.560 1.477 3.135", "Cu 3.784 3.646 3.147", "Cu 5.103 1.507 3.194", "Cu 6.421 3.643 3.110", "Cu 0.023 5.949 3.185", "Cu 1.306 -0.746 3.132", "Cu 2.507 5.909 3.157", "Cu 3.863 -0.704 3.125", "Mg 5.083 -3.002 3.073", "Cu 6.428 -0.703 3.168", "Cu 0.048 1.455 3.124", "Cu 1.251 3.713 3.120", "Cu -0.026 -0.077 5.150", "Cu 1.361 2.287 5.164", "Cu 2.602 -0.015 5.160", "Cu 3.832 2.199 5.259", "Cu 5.123 0.010 5.234", "Cu 6.395 2.199 5.241", "Cu 0.055 4.514 5.240", "Cu 1.296 6.696 5.259", "Cu 2.583 4.474 5.223", "Cu 3.817 -2.206 5.263", "Cu 5.097 4.355 5.254", "Mg 6.485 -2.217 5.338", "Mg 1.304 0.730 7.223", "Cu 2.595 3.023 7.315", "Cu 3.898 0.725 7.312", "Cu 5.110 2.921 7.337", "Cu 6.409 0.729 7.310", "Cu -0.041 7.353 7.312", "Cu 1.309 5.219 7.328", "Cu 2.592 -1.514 7.327", "Cu 3.853 5.187 7.323", "Cu 5.132 -1.483 7.382", "Cu 6.336 -3.781 7.365", "Cu 0.054 3.076 7.376", "Cu 2.634 1.548 9.401", "Cu 3.872 3.725 9.414", "Cu 5.121 1.481 9.410", "Cu 6.390 3.652 9.410", "Cu -0.012 5.887 9.401", "Cu 1.248 -0.836 9.397", "Cu 2.560 5.925 9.426", "Cu 3.822 -0.734 9.369", "Cu 5.069 -2.944 9.432", "Cu 6.371 -0.694 9.416", "Mg -0.027 1.507 9.516", "Cu 1.342 3.742 9.416", "Cu -0.045 -0.046 11.555", "Cu 1.297 2.276 11.587", "Mg 2.538 -0.004 11.505", "Cu 3.895 2.269 11.534", "Cu 5.128 0.009 11.446", "Cu 6.409 2.235 11.464", "Cu 0.014 4.397 11.457", "Cu 1.241 6.578 11.530", "Cu 2.576 4.426 11.491", "Cu 3.832 -2.257 11.493", "Cu 5.143 4.460 11.485", "Cu 6.361 -2.180 11.577"]}, "run_times": ["r²SCAN relaxation of the perfect crystal, in the DFT code (1 atoms): 12 s on 8 vCPUs (AMD EPYC).", "r²SCAN relaxation and single point of the perfect alloy, in the DFT code, 3 runs (72 atoms): 535 to 797 s each on 16 vCPUs (AMD EPYC).", "r²SCAN relaxation and single point of the alloy, slipped on one plane, in the DFT code, 18 runs (72 atoms): 489 to 582 s each on 16 vCPUs (AMD EPYC).", "PBEsol search for the perfect crystal's volume, in the DFT code (1 atoms): 4 s on 8 vCPUs (AMD EPYC).", "PBEsol single points on r²SCAN's structures, in the DFT code, 7 runs (72 atoms): 178 to 269 s each on 16 vCPUs (AMD EPYC).", "RPBE search for the perfect crystal's volume, in the DFT code (1 atoms): 6 s on 8 vCPUs (AMD EPYC).", "RPBE single points on r²SCAN's structures, in the DFT code, 7 runs (72 atoms): 165 to 218 s each on 16 vCPUs (AMD EPYC)."]}